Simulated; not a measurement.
{"formula": "VMnIrAl", "space_group": "F-43m", "property": "Bader charges", "method": {"name": "r²SCAN, with Bader's analysis of the density", "program": "our DFT code", "known_error": "In our tests on over 100 crystals, our DFT code's and VASP's mean charges of an element differed by 0.01 e in the median, and by about 0.3 e at most, in perchlorates, where our DFT code's match a calculation with all the electrons."}, "notes": ["A Bader charge is not an oxidation state: in a salt it's usually smaller, and in an alloy it also counts how the atoms share the space.", "Our own script averages the atoms' charges, and gives any maximum of the density on a bond between two like atoms of a non-metal or metalloid to those atoms.", "Electrons between the atoms, as in an electride, count as an atom's unless the density has a maximum there.", "The values leave out spin–orbit coupling."], "values": {"mean_charges_e": {"V": 1.18, "Mn": -0.37, "Ir": -2.91, "Al": 2.1}, "mean_basin_volumes_Å3": {"V": 9.0, "Mn": 13.1, "Ir": 24.1, "Al": 4.7}}, "structure": {"cell": {"a": 5.878}, "sites": [["V", "4a", 0, 0, 0], ["Mn", "4c", 0.25, 0.25, 0.25], ["Ir", "4d", 0.75, 0.75, 0.75], ["Al", "4b", 0.5, 0.5, 0.5]], "relaxed_in": "r²SCAN", "starting_structure": "a calculated one from the Open Quantum Materials Database"}, "ground_state": {"method": "r²SCAN", "program": "our DFT code", "energy_above_hull_meV_per_atom": 51, "magnetic_order": "none"}, "run_times": {"this_property": ["Our DFT code, r²SCAN single point with Bader charges (4 atoms, 16×16×16 k-mesh): 17 s on 4 vCPUs (AMD EPYC)."]}}